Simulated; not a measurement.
{"formula": "TiFeSn", "space_group": "Pnma", "property": "relaxed structure and formation energy", "method": {"name": "r²SCAN", "program": "dft", "known_error": "On magnetic metals in our tests, it missed measured formation enthalpies by 0.08 eV per atom and volumes by 2% on average. Its competing phases and elements may have used any of our builds. Put on one zero, their energies agreed within 0.13 meV per atom in nine of ten, but about one magnetic run in fifty ended in another state."}, "notes": ["The values with spin–orbit coupling rest on a further run, with no atom moved and the spins started along c. All the others leave it out.", "The hull is built from a list of measured and predicted phases of these elements, in the same method. Most of those were relaxed by a learned potential and then loosely by DFT, which in a few left the potential's cell as it was.", "In our tests the cohesive energies of 22 transition metals missed by 0.4 eV per atom on average, and a compound carries its elements' errors in proportion.", "The states at the Fermi level are averaged over about 0.1 eV.", "r²SCAN puts the magnetic metals Cr, Fe and Co too low in energy beside many of their compounds, so one that has been made can seem unstable, most of all where that element is among its competing phases. In our tests, the formation energies of CoSb, Co₂P, Zr₂Co, HfCo₂, FeGe, FeSi and Cr₃Si lay about 0.1 to 0.2 eV per atom above measured ones, but those of Pt's alloys with Cr or Fe (CrPt₃, FePt, FePt₃ and Fe₃Pt) lay about as far below. r²SCAN puts grey tin, the reference for Sn, about 0.1 eV per atom too far below white tin, the metal (against the real difference in Mehl et al., arXiv:2010.07168). So a metal's formation energy can be about 0.1 eV too high for each Sn atom, as our fit to measured intermetallics also finds, with a wide scatter. That changes its energy above the hull only where elemental Sn is a competing phase.", "r²SCAN can give a metal moments that are too large, or that the real one lacks, and can choose the wrong order."], "caution": "Some of these results are doubtful; see the notes after them.", "structure": {"cell": {"a": 5.892, "b": 4.427, "c": 7.706}, "sites": [["Ti", "4c", 0.0018, 0.25, 0.2666], ["Fe", "4c", 0.1778, 0.25, 0.5772], ["Sn", "4c", 0.2149, 0.25, 0.9162]], "relaxed_in": "r²SCAN", "before_relaxation": {"source": "a guess, made by putting other elements into a known structure and scaling its cell", "space_group": "Pnma", "cell": {"a": 6.729, "b": 3.772, "c": 7.778}, "sites": [["Ti", "4c", 0.0335, 0.25, 0.1783], ["Fe", "4c", 0.1292, 0.25, 0.5589], ["Sn", "4c", 0.2621, 0.25, 0.8735]]}}, "values": {"formation_energy_eV_per_atom": -0.179, "energy_above_hull_meV_per_atom": 66, "cohesive_energy_eV_per_atom": 4.38, "band_gap_eV": 0.0, "states_at_fermi_level_per_eV_per_atom": 0.4, "unenhanced_sommerfeld_coefficient_mJ_per_K2_per_mol_of_atoms": 0.93, "density_g_per_cm3": 7.35, "volume_Å3_per_atom": 16.75, "magnetic_order": "antiferromagnetic", "kind_of_order_is_decided_in_this_method": true, "net_moment_μB_per_formula_unit": 0.0, "formation_energy_with_spin_orbit_eV_per_atom": -0.179, "band_gap_with_spin_orbit_eV": 0.0, "states_at_fermi_level_with_spin_orbit_per_eV_per_atom": 0.39, "dimensions_of_bonding": 3, "is_polar": false, "nearest_neighbours_Å": {"Fe–Sn": 2.61, "Ti–Fe": 2.61}, "neighbours": {"Ti": "6 Fe (3 at 2.61 to 2.73 and 3 at 3.25 to 3.27 Å), 6 Sn at 2.92 to 3.00 Å and 2 Ti at 2.96 Å", "Fe": "6 Ti (3 at 2.61 to 2.73 and 3 at 3.25 to 3.27 Å), 5 Sn (4 at 2.61 to 2.73 and 1 at 3.16 Å) and 2 Fe at 3.27 Å", "Sn": "5 Fe (4 at 2.61 to 2.73 and 1 at 3.16 Å) and 6 Ti at 2.92 to 3.00 Å"}, "shortest_distances_of_other_pairs_Å": {"Sn–Sn": 3.6}, "lowest_mixture_of_other_formulas": [{"formula": "Ti6Sn5", "space_group": "P6_3/mmc", "share_of_atoms": 0.458, "formation_energy_eV_per_atom": -0.397, "structure_is_from": "the Materials Project"}, {"formula": "Fe", "share_of_atoms": 0.333}, {"formula": "Ti2Sn3", "space_group": "Cmce", "share_of_atoms": 0.208, "formation_energy_eV_per_atom": -0.303, "structure_is_from": "the Materials Project"}], "energy_above_that_mixture_meV_per_atom": 66}, "measured": ["Measured on TiFeSn (F-43m): volume 21.14 Å³/atom (diffraction)."], "notes_on_the_results": {"notes": ["DFT reaches this structure both by itself and after a learned potential has taken the relaxation's first steps. No distortion of lower symmetry was looked for, except any that an order of spins or orbitals brings, so the crystal may be unstable against one.", "The crystal's relaxation moved far from the starting structure.", "The formation energy is relative to ω-Ti (lower in r²SCAN than its usual form), ferromagnetic bcc Fe and grey Sn.", "Another structure of this formula, one built by analogy with a form of TiFeSi, in space group Ima2, lies 54 meV per atom above the crystal.", "Another structure of this formula, in space group F-43m, lies 72 meV per atom above the crystal."]}, "run_times": {"relaxation_and_ground_state": ["The learned potential PET-OMat, first guess at the structure, which DFT may not use (12 atoms): 13 s on 4 vCPUs (AMD EPYC).", "r²SCAN single point, 2 runs (12 atoms, spin-polarised): 30 s (54 k-points) and 43 s (48 k-points) on 4 vCPUs (AMD EPYC).", "r²SCAN single point, 3 runs (12 atoms, spin-polarised, light settings): from 23 s (240 k-points) to 25 s (216 k-points) on 16 vCPUs (AMD EPYC), summing to 72 s.", "r²SCAN relaxation, 16 runs (spin-polarised): from 17 s (12 atoms, 72 k-points, 8 steps) to 2.3 min (24 atoms, 252 k-points, 3 steps) on 16 vCPUs (AMD EPYC), summing to 20 min.", "r²SCAN single point, 2 runs (12 atoms, light settings): 13 s (224 k-points) and 19 s (216 k-points) on 4 vCPUs (AMD EPYC).", "r²SCAN single point, 54 runs (spin-polarised): from 8 s (12 atoms, 216 k-points, light settings) to 95 s (48 atoms, 120 k-points) on 16 vCPUs (AMD EPYC), summing to 17 min.", "r²SCAN single point with band energies (12 atoms, 450 k-points, bands at 276 k-points, spin-polarised): 43 s on 16 vCPUs (AMD EPYC).", "r²SCAN single point with density of states (12 atoms, 108 k-points, 864-point k-mesh for the density of states, spin-polarised): 21 s on 16 vCPUs (AMD EPYC).", "r²SCAN+SOC single point with density of states (12 atoms, 108 k-points, 864-point k-mesh for the density of states): 67 s on 16 vCPUs (AMD EPYC).", "Together these used 11 vCPU-hours."]}}